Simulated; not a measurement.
{"material": "Cu(111) on Ti-ended Ti₂SC(0001) (211 MAX structure)", "family": "metal films on conducting carbides and nitrides", "design": {"metal": "Cu(111)", "substrate": "Ti2SC(0001):Ti"}, "interface": "Cu(111) on Ti-ended Ti₂SC(0001) (211 MAX structure)", "metal_structure": "fcc", "model": "A clean film on a clean face, at 0 K. It is strained to a common cell with at least six of its atoms to a layer, and never to a smaller one or a multiple of that, even where the two lattices match, so it usually meets the face at many different sites. The work of adhesion is the work to part them, or twice the metal's surface energy if that is less. The contact angle follows from it by the Young–Dupré equation.", "method": "r²SCAN+rVV10 with PAW at 450 eV, in the DFT code. The learned potential PET-MAD searched for the face's reconstruction and the film's placing, and DFT relaxed the lowest that it found, with the ceramic's lower half held and the film's outer layers rigid. There is no dipole correction. Each material's crystal and surface energy, and an insulator's band edges, were calculated once beforehand, and aren't among this design's timed runs.", "check_against_measurements": {"summary": "The work of adhesion was compared with published wetting, mostly read at second hand (Samsonov 1980, Xiao 1996, Nicholas 1998, Frage 2002, and others). Nearly all is of liquid drops, whose works were divided by 0.78, the median ratio of the liquids' measured tensions to the calculated surface energies. Only six pairs on these crystals were scored, too few for a verdict. Changes between Ag, Cu, Co and Ni on TiN were 0.89 J/m² off, against 1.68 for predicting none. The one change of substrate was 2.7 J/m² off, against a single doubtful angle for Co on ZrN, so the least change is supported only for a change of metal. On TiN and TiC, Ag, Cu, Co and Sn came out 0.5 to 1.2 J/m² too high. Pairs that reacted in the laboratory or were disputed were left out, though some are allowed here, such as Co on TiC. The angle was not scored, and the height is unchecked. Those six are all on the rock salt structure. Two that were found later, Cu on Mo₂C and Ag on Ti₂SnC, were missed by 0.1 and 0.2 J/m². The second was calculated to wet fully, so its value is just twice silver's surface energy. The other structures are unchecked, as are films of Sb, Bi and compounds.", "properties": {"work of adhesion": {"bar": "missed, with an error in a change of 1.30 J/m² where at most 0.45 was allowed, on 4 independent changes where 8 were needed", "least_change_taken_as_resolved": "1.5 J/m²"}}}, "warnings": ["This face's ending names its highest atoms, or an ionic crystal's highest cation, which needn't make up its whole outer plane."], "caution": "Some of these results are doubtful; see the notes after them.", "work_of_adhesion_J_per_m2": 3.71, "work_to_part_J_per_m2": 4.07, "work_to_part_before_sides_relax_J_per_m2": 4.18, "work_to_part_by_PET_MAD_J_per_m2": 3.68, "contact_angle_degrees": 0, "metal_surface_energy_J_per_m2": 1.85, "ceramic_surface_energy_mean_of_both_faces_J_per_m2": 2.76, "first_layer_above_highest_ceramic_atom_angstrom": 2.28, "first_layer_to_nearest_ceramic_atom": {"Cu–S": {"least_angstrom": 6.3, "mean_angstrom": 6.32}, "Cu–Ti": {"least_angstrom": 2.49, "mean_angstrom": 2.63}, "Cu–C": {"least_angstrom": 3.26, "mean_angstrom": 3.58}}, "in_the_top_angstrom_of_a_cell_of_the_bare_face": "1 Ti", "area_angstrom2": 61.9, "film_principal_strains": [-0.0307, -0.0307], "angle_as_laid_between_film_shortest_in_plane_bond_and_face_shortest_repeat_degrees": 10.9, "k_mesh": [4, 4, 1], "crystals": ["Ti₂SC is indexed in P63/mmc, with a = 3.195 Å, c = 11.201 Å, as DFT relaxed it. It started from the Crystallography Open Database's entry 9008971, which PET-MAD relaxed first."], "structure_relaxed_by_PET_MAD": {"cell_angstrom": [[1.598, -8.302, 0.0], [7.989, -2.767, 0.0], [0.0, 0.0, 29.092]], "elements": ["S", "S", "S", "S", "S", "S", "S", "Ti", "Ti", "Ti", "Ti", "Ti", "Ti", "Ti", "C", "C", "C", "C", "C", "C", "C", "Ti", "Ti", "Ti", "Ti", "Ti", "Ti", "Ti", "S", "S", "S", "S", "S", "S", "S", "Ti", "Ti", "Ti", "Ti", "Ti", "Ti", "Ti", "C", "C", "C", "C", "C", "C", "C", "Ti", "Ti", "Ti", "Ti", "Ti", "Ti", "Ti", "Cu", "Cu", "Cu", "Cu", "Cu", "Cu", "Cu", "Cu", "Cu", "Cu", "Cu", "Cu", "Cu", "Cu", "Cu", "Cu", "Cu", "Cu", "Cu", "Cu", "Cu", "Cu", "Cu", "Cu", "Cu", "Cu", "Cu", "Cu", "Cu", "Cu", "Cu", "Cu", "Cu", "Cu", "Cu", "Cu", "Cu", "Cu", "Cu", "Cu", "Cu", "Cu", "Cu", "Cu", "Cu", "Cu", "Cu", "Cu"], "positions_angstrom": [[6.39, -7.38, 5.5], [3.195, -7.38, 5.5], [4.793, -4.612, 5.5], [1.597, -4.612, 5.5], [3.195, -1.845, 5.5], [7.988, -4.612, 5.5], [7.988, -10.147, 5.5], [4.792, -6.457, 7.004], [1.597, -6.457, 7.004], [3.194, -3.69, 7.004], [7.988, -6.457, 7.004], [1.597, -0.922, 7.004], [6.39, -3.69, 7.004], [6.39, -9.224, 7.004], [7.988, -8.302, 8.258], [4.793, -8.302, 8.258], [6.391, -5.534, 8.258], [3.195, -5.534, 8.258], [4.793, -2.767, 8.258], [1.597, -2.767, 8.258], [9.586, -11.069, 8.258], [6.391, -7.38, 9.351], [3.196, -7.38, 9.351], [4.793, -4.612, 9.351], [1.598, -4.612, 9.351], [3.196, -1.845, 9.351], [7.989, -4.612, 9.351], [7.989, -10.147, 9.351], [4.795, -6.46, 11.053], [1.596, -6.457, 11.054], [3.193, -3.694, 11.057], [7.989, -6.46, 11.058], [1.596, -0.927, 11.054], [6.392, -3.693, 11.057], [6.39, -9.226, 11.056], [6.397, -7.379, 12.758], [3.193, -7.382, 12.738], [4.794, -4.613, 12.745], [1.59, -4.612, 12.763], [3.195, -1.852, 12.746], [7.989, -4.621, 12.76], [7.985, -10.148, 12.746], [7.986, -8.303, 13.918], [4.792, -8.298, 13.881], [6.39, -5.537, 13.909], [3.187, -5.544, 13.888], [4.792, -2.77, 13.877], [1.598, -2.772, 13.918], [0.006, -0.008, 13.885], [4.776, -6.454, 14.975], [1.596, -6.486, 14.98], [3.226, -3.702, 14.98], [7.981, -6.455, 15.01], [1.615, -0.911, 14.978], [6.381, -3.67, 14.974], [6.374, -9.247, 14.976], [11.996, -14.276, 17.353], [10.36, -12.521, 17.333], [8.85, -10.666, 17.21], [16.006, -15.814, 17.313], [14.438, -13.877, 17.186], [12.833, -12.042, 17.211], [11.242, -10.189, 17.169], [11.288, -16.574, 17.336], [9.653, -14.819, 17.534], [15.334, -11.58, 17.317], [15.296, -18.111, 17.296], [13.644, -16.176, 17.212], [12.328, -15.72, 19.436], [10.722, -13.867, 19.504], [9.099, -12.036, 19.427], [16.284, -17.117, 19.49], [14.699, -15.264, 19.393], [13.124, -13.415, 19.404], [11.514, -11.572, 19.38], [9.921, -9.741, 19.382], [9.928, -16.214, 19.5], [15.51, -12.977, 19.395], [13.914, -11.134, 19.417], [13.906, -17.578, 19.37], [12.58, -17.112, 21.536], [10.982, -15.268, 21.536], [9.385, -13.423, 21.536], [16.574, -18.496, 21.536], [14.977, -16.651, 21.536], [13.379, -14.806, 21.536], [11.781, -12.962, 21.536], [10.184, -11.117, 21.536], [8.586, -9.272, 21.536], [15.776, -14.345, 21.536], [14.178, -12.5, 21.536], [12.58, -10.655, 21.536], [12.048, -14.345, 23.592], [10.45, -12.5, 23.592], [8.852, -10.655, 23.592], [16.042, -15.729, 23.592], [14.444, -13.884, 23.592], [12.846, -12.039, 23.592], [11.249, -10.194, 23.592], [11.249, -16.651, 23.592], [9.651, -14.806, 23.592], [15.243, -11.578, 23.592], [15.243, -18.035, 23.592], [13.645, -16.19, 23.592]]}, "structure_relaxed_by_DFT": {"cell_angstrom": [[1.598, -8.302, 0.0], [7.989, -2.767, 0.0], [0.0, 0.0, 29.092]], "elements": ["S", "S", "S", "S", "S", "S", "S", "Ti", "Ti", "Ti", "Ti", "Ti", "Ti", "Ti", "C", "C", "C", "C", "C", "C", "C", "Ti", "Ti", "Ti", "Ti", "Ti", "Ti", "Ti", "S", "S", "S", "S", "S", "S", "S", "Ti", "Ti", "Ti", "Ti", "Ti", "Ti", "Ti", "C", "C", "C", "C", "C", "C", "C", "Ti", "Ti", "Ti", "Ti", "Ti", "Ti", "Ti", "Cu", "Cu", "Cu", "Cu", "Cu", "Cu", "Cu", "Cu", "Cu", "Cu", "Cu", "Cu", "Cu", "Cu", "Cu", "Cu", "Cu", "Cu", "Cu", "Cu", "Cu", "Cu", "Cu", "Cu", "Cu", "Cu", "Cu", "Cu", "Cu", "Cu", "Cu", "Cu", "Cu", "Cu", "Cu", "Cu", "Cu", "Cu", "Cu", "Cu", "Cu", "Cu", "Cu", "Cu", "Cu", "Cu", "Cu", "Cu"], "positions_angstrom": [[6.39, -7.38, 5.5], [3.195, -7.38, 5.5], [4.793, -4.612, 5.5], [1.597, -4.612, 5.5], [3.195, -1.845, 5.5], [7.988, -4.612, 5.5], [7.988, -10.147, 5.5], [4.792, -6.457, 7.004], [1.597, -6.457, 7.004], [3.194, -3.69, 7.004], [7.988, -6.457, 7.004], [1.597, -0.922, 7.004], [6.39, -3.69, 7.004], [6.39, -9.224, 7.004], [7.988, -8.302, 8.258], [4.793, -8.302, 8.258], [6.391, -5.534, 8.258], [3.195, -5.534, 8.258], [4.793, -2.767, 8.258], [1.597, -2.767, 8.258], [9.586, -11.069, 8.258], [6.391, -7.38, 9.351], [3.196, -7.38, 9.351], [4.793, -4.612, 9.351], [1.598, -4.612, 9.351], [3.196, -1.845, 9.351], [7.989, -4.612, 9.351], [7.989, -10.147, 9.351], [4.795, -6.458, 11.049], [1.595, -6.454, 11.051], [3.193, -3.691, 11.052], [7.988, -6.458, 11.055], [1.595, -0.925, 11.05], [6.391, -3.69, 11.051], [6.389, -9.224, 11.051], [6.389, -7.38, 12.746], [3.193, -7.379, 12.731], [4.797, -4.614, 12.737], [1.595, -4.612, 12.752], [3.189, -1.851, 12.74], [7.987, -4.612, 12.748], [7.984, -10.142, 12.738], [7.987, -8.302, 13.889], [4.79, -8.301, 13.858], [6.388, -5.536, 13.883], [3.193, -5.537, 13.863], [4.79, -2.768, 13.868], [1.595, -2.768, 13.892], [0.0, 0.0, 13.862], [4.772, -6.461, 14.946], [1.609, -6.477, 14.95], [3.214, -3.699, 14.946], [7.978, -6.456, 14.96], [1.606, -0.899, 14.95], [6.387, -3.674, 14.94], [6.373, -9.232, 14.943], [12.007, -14.276, 17.309], [10.374, -12.515, 17.291], [8.858, -10.661, 17.177], [16.02, -15.802, 17.269], [14.446, -13.872, 17.131], [12.84, -12.035, 17.181], [11.25, -10.184, 17.122], [11.294, -16.574, 17.293], [9.664, -14.815, 17.451], [15.333, -11.573, 17.272], [15.301, -18.1, 17.254], [13.652, -16.17, 17.179], [12.328, -15.718, 19.392], [10.719, -13.87, 19.446], [9.101, -12.038, 19.384], [16.291, -17.119, 19.432], [14.701, -15.263, 19.344], [13.124, -13.414, 19.358], [11.514, -11.573, 19.349], [9.922, -9.739, 19.347], [9.928, -16.207, 19.441], [15.511, -12.975, 19.346], [13.916, -11.132, 19.374], [13.908, -17.577, 19.336], [12.577, -17.116, 21.476], [10.979, -15.271, 21.476], [9.381, -13.426, 21.476], [16.571, -18.5, 21.476], [14.973, -16.655, 21.476], [13.376, -14.81, 21.476], [11.778, -12.965, 21.476], [10.18, -11.12, 21.476], [8.582, -9.276, 21.476], [15.772, -14.349, 21.476], [14.174, -12.504, 21.476], [12.577, -10.659, 21.476], [12.044, -14.349, 23.532], [10.446, -12.504, 23.532], [8.849, -10.659, 23.532], [16.038, -15.733, 23.532], [14.441, -13.888, 23.532], [12.843, -12.043, 23.532], [11.245, -10.198, 23.532], [11.245, -16.655, 23.532], [9.648, -14.81, 23.532], [15.24, -11.582, 23.532], [15.24, -18.039, 23.532], [13.642, -16.194, 23.532]]}, "work_of_adhesion_is_capped": "The calculated work to part is larger than the metal's own work of cohesion, so the work of adhesion is the latter. The work to part is the interface's, and a margin of under about 0.1 J/m² doesn't settle which would break first.", "notes_on_the_results": {"known_limit": "The work to part is the strained film's, while the metal's surface energy is the unstrained one. The contact angle, the cap on the work of adhesion and any interface energy therefore mix the two, and may be biased where the strain changes the film's area by over 5%, as it does in this cell. The size of that bias wasn't calculated. "}, "run_times": ["search of a film's placings with PET-MAD, 2 runs (104 atoms): 38 to 41 s each on 16 vCPUs (AMD EPYC).", "r²SCAN+rVV10 relaxation of a slab, 5 runs (48 to 104 atoms): 35 to 262 s each on 16 vCPUs (AMD EPYC)."]}